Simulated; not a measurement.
{"formula": "Ti12In3Ge", "space_group": "Pmmm", "property": "magnetic ground state among collinear orders", "method": {"name": "r²SCAN", "program": "dft", "known_error": "On metals with no moment on V to Ni or in an f shell in our tests, it told rightly whether a magnet has a net moment or is an antiferromagnet in 4 of 7, gave moments to 7 of 18 that have no magnetic order, and made weak magnets' moments several times too large. Its competing phases and elements may have used any of our builds. Put on one zero, their energies agreed within 0.13 meV per atom in nine of ten, but about one magnetic run in fifty ended in another state."}, "notes": ["The moments are spins alone, and a site's is that within a sphere whose radius is about 0.4 of its atom's shortest bond.", "A label such as Ti2 counts that element's sites, in the structure's order.", "The polarisation is averaged over about 0.1 eV.", "r²SCAN can give a metal moments that are too large, or that the real one lacks, and can choose the wrong order."], "caution": "Some of these results are doubtful; see the notes after them.", "structure": {"cell": {"a": 5.229, "b": 5.199, "c": 10.369}, "sites": [["Ti", "2m", 0, 0.2485, 0], ["Ti", "2n", 0, 0.2552, 0.5], ["Ti", "2s", 0.5, 0, 0.1252], ["Ti", "2s", 0.5, 0, 0.3783], ["Ti", "4x", 0.255, 0.5, 0.2591], ["In", "1f", 0.5, 0.5, 0], ["In", "2q", 0, 0, 0.2508], ["Ge", "1h", 0.5, 0.5, 0.5]], "relaxed_in": "r²SCAN", "starting_structure": "a calculated one from the Alexandria database"}, "values": {"magnetic_order": "ferrimagnetic", "kind_of_order_is_decided_in_this_method": false, "net_moment_μB_per_formula_unit": 1.0, "magnetisation_T": 0.041, "site_moments_μB": {"Ti2": 0.22, "Ti3": [0.73, -0.66], "Ti4": [0.42, -0.42], "Ti5": [0.76, -0.69], "Ge": [0.06, -0.06]}, "spin_polarisation_at_fermi_level_percent": 14, "list_of_orders": [{"order": "spins opposed in none of the Ti4–Ti4 pairs at 2.53 Å, all of the Ti3–Ti3 pairs at 2.63 Å, all of the Ti3–Ti4 pairs at 2.65 Å and all of the Ti5–Ti5 pairs at 2.66 Å (0.4 to 0.7 μB on only 2/3 of the Ti)", "energy_meV_per_magnetic_atom": -4.3}, {"order": "parallel spins (0.8 μB on Ti)", "energy_meV_per_magnetic_atom": 0}, {"order": "spins opposed in none of the Ti4–Ti4 pairs at 2.53 Å, all of the Ti3–Ti3 pairs at 2.63 Å, all of the Ti3–Ti4 pairs at 2.65 Å, none of the Ti5–Ti5 pairs at 2.66 Å and none of the Ti2–Ti5 pairs at 3.13 Å", "energy_meV_per_magnetic_atom": 3.7}, {"order": "spins opposed in all of the Ti4–Ti4 pairs at 2.53 Å, none of the Ti3–Ti3 pairs at 2.63 Å, all of the Ti3–Ti4 pairs at 2.65 Å, none of the Ti5–Ti5 pairs at 2.66 Å, none of the Ti2–Ti5 pairs at 3.13 Å and half of the Ti1–Ti5 pairs at 3.28 Å", "energy_meV_per_magnetic_atom": 7.3}]}, "ground_state": {"method": "r²SCAN", "program": "dft", "energy_above_hull_meV_per_atom": 32}, "notes_on_the_results": {"notes": ["By their coarse meshes of k-points, the list's energies can be several meV off.", "The magnetic order is undecided, since the runs disagree on how the lowest states rank. One of them has a net moment of 4.6 μB per formula unit, and the values are for another. Spins are parallel out to 2.56 Å, and opposed in all of the Ti3–Ti3 pairs at 2.60 Å and in all of the Ti3–Ti4 pairs at 2.62 Å. That leaves out the Ti atoms with smaller moments.", "This is the lowest state found from 55 collinear starts. The list's distances and energies, per magnetic atom, are from rougher runs with fewer k-points, on the structure relaxed from parallel spins. The order that ends lowest has none of Ti4–Ti4 at 2.53 Å, all of Ti3–Ti3 at 2.63 Å, all of Ti3–Ti4 at 2.65 Å, all of Ti5–Ti5 at 2.66 Å and half of Ti2–Ti5 at 3.13 Å opposed. With the two compared states relaxed and with the full k-points, this state lies 9.7 meV per magnetic atom below parallel spins. The list leaves out further states, from +4.1 up. The atoms that count as magnetic here are 2/3 of the Ti.", "In its magnetic order, a distortion shifts atoms by up to 0.02 Å, which is averaged out in the structure that is given."]}}